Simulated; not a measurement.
{"reaction": "TeH(NEt2) → TeH(NHEt) + C2H4", "what": "Loss of an alkene from NEt2 in (diethylamido)hydridotellurium, in the gas", "ligands": {"NEt2": "diethylamido", "NHEt": "ethylamido"}, "about": "Each species is calculated as one uncharged molecule in vacuum, in its lowest form found, whatever its form in a real solid, liquid or vapour. Molecules are chosen to fill series, and some have never been made.", "series": ["Loss of an alkene from NEt2 in MH(NEt2), in the gas", "Loss of an alkene from X in TeHX, in the gas"], "method": {"program": "The DFT code, in Gaussian basis sets, with all electrons and scalar relativity (X2C).", "structures": "Shapes, conformers and spins were searched with the learned potential OrbMol-v2. The lowest few of each spin were then relaxed in PBE0-D3(BJ), which also gave the harmonic vibrations. That used x2c-TZVPPall on C and H, and the energies' basis on other atoms.", "energies": "Single points on those structures, each with a search for lower electronic states, in x2c-TZVPPall (quadruple zeta from K on) with added diffuse functions, and with no counterpoise correction. Open shells are unrestricted, and so is a singlet where that lowers it. Each species has the spin that is lowest in ωB97M-V, which is the main method. ωB97M(2) is a double hybrid.", "CCSD(T)": "On restricted Hartree–Fock orbitals, in x2c-TZVPPall, plus MP2's change on going to x2c-QZVPPall with added diffuse functions. Hf to Hg instead have cc-pwCVTZ-PP and cc-pwCVQZ-PP, with core potentials. The valence is correlated, with any shells just under it, and the rest is frozen. It isn't extrapolated to a complete basis.", "thermal_terms": "An ideal gas at 1 bar, of rigid rotors with PBE0-D3(BJ)'s unscaled harmonic vibrations. The entropy of modes under about 100 cm⁻¹ is damped by Grimme's formula. Only one conformer counts, so entropies and free energies of floppy molecules are rough. All the methods share these terms, and the spin–orbit shift.", "charges_and_bond_orders": "Intrinsic charges and spin populations come from the DFT code's own form of intrinsic atomic orbitals, and bond orders are Wiberg–Mayer indices in similar orbitals.", "spin_orbit_coupling": "Its shift is that of self-consistent two-component PBE0, in a triple-zeta basis with spin–orbit core potentials on heavy atoms. A light degenerate radical has its first-order lowering instead, and a free F, Cl or Br atom has its hydride's shift plus that lowering (an atom's from the DFT code's built-in PBE atom)."}, "check_against_measurements": "This kind of step is unchecked, as the check had no such case. On 16 measured enthalpies of reductive elimination (of H2, CH4, SiH4 or a halogen, mostly from groups 13 and 14), ωB97M-V is off by a mean of 11 kJ/mol (3.7%), and passes the marks that were set beforehand.", "check_of_the_search": "Of 139 random reactions that were searched again, with 2.5 times the effort and other random starts, 0 of 263 species and 2 of 32 saddles came out over 4 kJ/mol lower. The largest fall in a barrier was 41 kJ/mol (13%). The reaction enthalpies moved by a mean of 0.1 kJ/mol (0.04%). That leaves out 1 whose repeat hadn't ended.", "products_less_reactants": {"enthalpy_at_298_K_kJ_per_mol": {"ωB97M-V": 76.5, "PBE0-D3(BJ)": 90.2, "r²SCAN-D4": 80.4, "ωB97M(2)": 79.7, "CCSD(T)": 75.1}, "agreement": "The 5 values agree on its sign. They span 15 kJ/mol, or 20% of ωB97M-V's.", "its_parts_kJ_per_mol": {"ωB97M-V electronic energy": 86.1, "spin–orbit shift": 0.0, "PBE0-D3(BJ) zero-point energy": -13.2, "heating to 298 K": 3.7}, "PBE0-D3(BJ)_entropy_at_298_K_J_per_mol_K": 166, "ωB97M-V_Gibbs_energy_at_1_bar_kJ_per_mol": {"298 K": 27, "500 K": -7, "700 K": -40}, "D3(BJ)_dispersion's_part_of_PBE0's_value_kJ_per_mol": 14.3}, "barrier": {"path": "One step, in the reactant's spin, in which a hydrogen moves from the alkyl group's second carbon to the ligand's donor atom, whose bond to that group breaks. No other mechanism was searched, and one may be faster.", "search": "It's the lowest found in 32 tries with the learned potential OrbMol-v2, refined in PBE0-D3(BJ). Only the potential's own saddle, which lies close by, was followed downhill to both sides.", "check_against_measurements": "This kind of step is unchecked, as the check had no such case. A check on 9 measured activation energies (of β-hydride elimination from alkyls of B, Al and Ga, and of the decay of SiH4, Si2H6 and GeH4) missed its marks, as only 5 gave a saddle in PBE0. With ωB97M-V added for such saddles, 9 of the same cases give one, and ωB97M-V is off by a mean of 10 kJ/mol (6.3%), and most on Si2H6, whose saddle lies under its products. Its changes between like molecules are 83% off, and too few are clear for a verdict.", "from_the_separate_reactants_to_the_saddle_without_tunnelling": {"enthalpy_at_298_K_kJ_per_mol": {"ωB97M-V": 273.9, "PBE0-D3(BJ)": 249.0, "r²SCAN-D4": 229.9, "ωB97M(2)": 268.6, "CCSD(T)": 258.0}, "agreement": "The 5 values agree on its sign. They span 44 kJ/mol, or 16% of ωB97M-V's.", "its_parts_kJ_per_mol": {"ωB97M-V electronic energy": 291.1, "spin–orbit shift": -0.9, "PBE0-D3(BJ) zero-point energy": -16.9, "heating to 298 K": 0.6}, "PBE0-D3(BJ)_entropy_at_298_K_J_per_mol_K": 5, "ωB97M-V_Gibbs_energy_at_1_bar_kJ_per_mol": {"298 K": 272, "500 K": 271, "700 K": 271}, "D3(BJ)_dispersion's_part_of_PBE0's_value_kJ_per_mol": -0.6}, "saddle_in_PBE0-D3(BJ)": {"imaginary_wavenumber_cm⁻¹": 1370, "breaking": [{"bond": "C–H", "length_Å": 1.64, "order": 0.3}, {"bond": "N–C", "length_Å": 1.538, "order": 0.89}], "forming": [{"bond": "N–H", "length_Å": 1.172, "order": 0.56}], "moving_hydrogen's_intrinsic_charge_e": 0.28, "centre's_intrinsic_charge_e": 0.14, "atoms_Å": "Te 0.000 0.000 0.000; H -0.249 -0.776 -1.445; C -2.728 -2.749 1.727; C -2.046 -2.377 0.470; N -0.804 -1.734 1.110; C 0.256 -2.757 1.333; C 1.285 -2.301 2.338; H -3.655 -2.234 1.953; H -1.459 -1.772 2.082; H -2.707 -3.790 2.032; H -2.538 -1.602 -0.118; H -1.724 -3.184 -0.190; H -0.255 -3.649 1.702; H 0.710 -3.003 0.372; H 0.814 -2.068 3.295; H 1.818 -1.414 1.989; H 2.019 -3.091 2.505"}}, "rates": {"method": "Transition-state theory for this one path, with no tunnelling or recrossing. It's capped where the step or its reverse would outrun the collisions of hard spheres 5 Å across. It's the forward rate alone, in the high-pressure limit, so a small molecule at a reactor's pressure can be far slower, and a surface far faster. The rates aren't checked against measurements, and an error of 10 kJ/mol changes one 8-fold at 300 °C. The methods share their entropies, whose error can be tenfold too, and isn't in the spread.", "200 °C": {"log10_of_the_rate_per_s": {"ωB97M-V": -17.0, "PBE0-D3(BJ)": -14.2, "r²SCAN-D4": -12.1, "ωB97M(2)": -16.4, "CCSD(T)": -15.2}, "spread_across_methods_in_powers_of_ten": 4.9, "in_ωB97M-V": {"set_by": "the saddle", "ΔH_kJ_per_mol": 274, "log10_of_the_prefactor_of_exp(−ΔH/RT)_per_s": 13.3}}, "300 °C": {"log10_of_the_rate_per_s": {"ωB97M-V": -11.6, "PBE0-D3(BJ)": -9.4, "r²SCAN-D4": -7.6, "ωB97M(2)": -11.1, "CCSD(T)": -10.2}, "spread_across_methods_in_powers_of_ten": 4.0, "in_ωB97M-V": {"set_by": "the saddle", "ΔH_kJ_per_mol": 275, "log10_of_the_prefactor_of_exp(−ΔH/RT)_per_s": 13.4}}, "400 °C": {"log10_of_the_rate_per_s": {"ωB97M-V": -7.9, "PBE0-D3(BJ)": -5.9, "r²SCAN-D4": -4.4, "ωB97M(2)": -7.4, "CCSD(T)": -6.6}, "spread_across_methods_in_powers_of_ten": 3.4, "in_ωB97M-V": {"set_by": "the saddle", "ΔH_kJ_per_mol": 275, "log10_of_the_prefactor_of_exp(−ΔH/RT)_per_s": 13.5}}}, "species": [{"species": "TeH(NEt2)", "name": "(diethylamido)hydridotellurium", "formula": "C4H11NTe", "spin": "singlet", "starts_relaxed": {"by the learned potential": 36, "by DFT, until clearly higher": 3}, "in_PBE0-D3(BJ)": {"bonds_to_the_centre": [{"ligand": "H", "count": 1, "distances_Å": {"Te–H": 1.678}, "bond_order": 0.94, "relaxed_force_constant_N_per_m": 244, "ligand's_intrinsic_charge_e": -0.06}, {"ligand": "NEt2", "count": 1, "distances_Å": {"Te–N": 2.016}, "bond_order": 0.92, "relaxed_force_constant_N_per_m": 250, "ligand's_intrinsic_charge_e": -0.25}], "angles_degrees": {"H–Te–N": [99]}, "centre's_charge_e": {"intrinsic": 0.31, "Bader": 0.66}, "dipole_moment_D": 1.14, "highest_filled_level_eV": -6.19, "orbital_gap_eV": 5.37, "zero_point_energy_kJ_per_mol": 381.5, "entropy_at_298_K_J_per_mol_K": 392, "strongest_harmonic_infrared_bands_[cm⁻¹,km/mol]": [[694, 39], [2044, 88], [2975, 49], [3016, 42], [3126, 75]], "atoms_Å": "Te 0.000 0.000 0.000; H 0.151 0.039 -1.671; C -1.429 -2.828 -1.675; C -1.251 -2.669 -0.175; N -0.033 -1.999 0.262; C 1.188 -2.729 -0.052; C 2.353 -2.345 0.832; H -0.618 -3.408 -2.119; H -1.464 -1.855 -2.170; H -2.365 -3.346 -1.892; H -1.251 -3.658 0.300; H -2.099 -2.120 0.239; H 0.955 -3.789 0.106; H 1.476 -2.632 -1.110; H 2.099 -2.486 1.883; H 2.631 -1.299 0.686; H 3.223 -2.960 0.596"}}, {"species": "TeH(NHEt)", "name": "(ethylamido)hydridotellurium", "formula": "C2H7NTe", "spin": "singlet", "starts_relaxed": {"by the learned potential": 32, "by DFT, until clearly higher": 3}, "in_PBE0-D3(BJ)": {"bonds_to_the_centre": [{"ligand": "H", "count": 1, "distances_Å": {"Te–H": 1.676}, "bond_order": 0.94, "relaxed_force_constant_N_per_m": 248, "ligand's_intrinsic_charge_e": -0.06}, {"ligand": "NHEt", "count": 1, "distances_Å": {"Te–N": 2.013}, "bond_order": 0.94, "relaxed_force_constant_N_per_m": 254, "ligand's_intrinsic_charge_e": -0.26}], "angles_degrees": {"H–Te–N": [98]}, "centre's_charge_e": {"intrinsic": 0.32, "Bader": 0.66}, "dipole_moment_D": 1.3, "highest_filled_level_eV": -6.25, "orbital_gap_eV": 5.23, "zero_point_energy_kJ_per_mol": 234.1, "entropy_at_298_K_J_per_mol_K": 339, "strongest_harmonic_infrared_bands_[cm⁻¹,km/mol]": [[572, 46], [758, 33], [1146, 57], [2058, 92], [2979, 48]], "atoms_Å": "Te 0.000 0.000 0.000; H -0.769 1.481 0.158; C 3.878 1.904 -0.226; C 2.424 1.636 -0.558; N 1.887 0.616 0.332; H 4.295 2.653 -0.902; H 4.468 0.990 -0.309; H 3.984 2.284 0.794; H 2.332 1.263 -1.580; H 1.855 2.576 -0.514; H 1.991 0.887 1.301"}}, {"species": "C2H4", "name": "ethylene", "formula": "C2H4", "smiles": "C=C", "spin": "singlet"}], "run_times": ["search over shapes, conformers and spins, with the learned potential OrbMol-v2, 3 runs (6 to 17 atoms): 14 to 105 s each on 4 vCPUs (AMD EPYC).", "PBE0-D3(BJ) relaxations and vibrations, in the DFT code (17 atoms): 213 s on 8 vCPUs (AMD EPYC).", "single points in four functionals, with PBE0's charges and bond orders, in the DFT code, 2 runs (17 atoms): 138 to 169 s each on 8 vCPUs (AMD EPYC).", "PBE0-D3(BJ) relaxations and vibrations, in the DFT code, 2 runs (6 to 11 atoms): 10 to 205 s each on 4 vCPUs (AMD EPYC).", "single points in four functionals, with PBE0's charges and bond orders, in the DFT code, 2 runs (6 to 11 atoms): 17 to 91 s each on 4 vCPUs (AMD EPYC).", "PBE0 single points without and with spin–orbit coupling, in the DFT code, 4 runs (6 to 17 atoms): 3 to 29 s each on 4 vCPUs (AMD EPYC).", "CCSD(T) in a triple-zeta basis, and MP2 in a quadruple-zeta one, in the DFT code, 3 runs (11 to 17 atoms): 24 to 289 s each on 16 vCPUs (AMD EPYC).", "CCSD(T) in a triple-zeta basis, and MP2 in a quadruple-zeta one, in the DFT code (6 atoms): 5 s on 4 vCPUs (AMD EPYC).", "search for the saddle point, with the learned potential OrbMol-v2 (17 atoms): 330 s on 4 vCPUs (AMD EPYC).", "PBE0-D3(BJ) saddle search and vibrations, in the DFT code (17 atoms): 120 s on 8 vCPUs (AMD EPYC)."]}